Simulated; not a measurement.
{"material": "amorphous SiO₂/largely crystalline HfO₂ with an oxide layer of Li", "family": "dipole layers between amorphous silica and largely crystalline hafnia", "design": {"dopant": "Li", "codopant": null, "share": 50}, "added_cations_1e14_per_cm2": {"Li": 7.26}, "method": "Learned potentials made this structure. NEP89 quenched the two films, and PET-MAD relaxed them, and then, with every mass set to 25 u, melted the middle of the stack at 5000 K, held it at 3200 K for 4.5 ps, cooled it to 1400 K in 9 ps and then to 100 K, and relaxed it. r²SCAN at 500 eV (PAW, Γ point, dipole correction) then relaxed it for up to 12 steps, towards 0.12 eV/Å. Atoms tagged 0 stayed where the potentials put them, and those tagged 2 moved as one body. The undoped stacks' and crystalline oxides' values were calculated beforehand in the DFT code, with the same PAW files. A threshold shift is the vacuum step of a blank, which is the same stack with a layer of HfO₂, less this stack's.", "check_against_measurements": "This method missed its check: for six elements, differences between mean shifts were 0.32 V off, where 0.25 was allowed and predicting no change gives 0.44. That supports a large change's direction, and not its size. The other quantities are unchecked. No measured shift was compared for Li.", "limits": "There is no silicon channel, gate metal or fixed charge, and the layer was put at the interface by hand. The potentials have no explicit long-range electrostatics. PET-MAD's energies favour large dipoles more than r²SCAN's do, so it probably exaggerates differences between layers. The slab's free faces can set its gap. The melt's height is fixed by an assumed volume for each oxide, which the added thickness mostly repeats.", "note": "This is one small glass. Its step scatters from glass to glass by 0.6 to 1.2 V, depending on the layer, so only the mean of many is a prediction. A state's shares are as the DFT code divides it among the atoms, and another division would give other shares.", "zero_of_the_shifts": "The blank only adds HfO₂ to HfO₂, which should shift nothing, yet its vacuum step lies 0.26 ± 0.05 V from that of the stack with no layer, for an unknown cause. So the zero of these shifts is unsure by about that much, and those from the blank were mostly more negative than the measured ones.", "threshold_shift_of_all_cells_V": {"mean": -0.852, "standard_error": 0.079, "cells": 126, "mean_from_the_stack_with_no_layer": -0.586}, "r2SCAN": {"vacuum_step_hafnia_less_silica_eV": -0.372, "slab_gap_eV": 4.498, "highest_filled_state_shares": {"O": 0.93, "Si": 0.01, "Hf": 0.04, "Li": 0.03}, "lowest_empty_state_shares": {"O": 0.41, "Si": 0.01, "Hf": 0.58, "Li": 0.01}, "threshold_shift_V": -1.198, "largest_force_left_eV_per_angstrom": 0.087, "dopants": {"Li": {"effective_coordination_number": 3.11, "oxygen_bond_angstrom": 1.98, "share_of_its_oxygens_on_Si": 0.42, "share_of_its_oxygens_on_Hf": 0.63}}, "Si_O_Si_bridges": 43, "oxygens_on_one_Si": 10, "O_O_bonds": 0}, "structure_from_the_learned_potentials": {"cell_angstrom": [10.5, 10.5, 27.0], "elements": "O Si Si O O Si Si O O Si O O O O O O Si Si O O O O O Si O O O O O Si O O Si Si Si O O O O O Si O Si O O Si O Si O O O O O O Si Si Si O Si O Si O O O O O Si Si Si O O O O O O O Hf O O Hf Hf O Hf O Hf O O Hf O O O Hf O O Hf O Hf O O Hf O O O O Hf O O O Hf Hf O O O Hf O Hf O Hf O O O Hf O Hf O Hf O O O Hf O O Hf O O Hf O Hf O O O Hf O O O Li Li O O Li Li Li Li Li Li O", "tags": "011101101001001000001100111100000101100011010011010001100011010011011000122121121211212112122221111211222212211222212111211221121211122122112122111111111111", "positions_angstrom": [[3.617, 1.126, 7.154], [10.412, 2.667, 10.82], [8.307, 0.855, 11.692], [8.012, 0.762, 10.061], [2.63, 7.328, 5.327], [7.212, 6.543, 11.689], [2.607, 1.453, 11.119], [6.095, 4.151, 5.564], [7.941, 7.92, 12.166], [1.507, 3.139, 5.95], [9.418, 0.23, 5.781], [1.91, 8.433, 9.694], [2.141, 4.634, 5.711], [0.182, 6.115, 5.773], [5.861, 3.027, 10.031], [10.441, 2.784, 5.617], [6.279, 2.517, 5.754], [1.749, 6.162, 6.103], [7.219, 9.412, 6.632], [8.988, 1.961, 7.704], [2.324, 10.389, 11.543], [9.209, 2.234, 11.842], [2.459, 2.173, 5.053], [8.832, 9.543, 6.733], [6.166, 3.086, 12.638], [4.309, 8.948, 10.512], [8.102, 5.743, 10.592], [10.321, 8.075, 13.482], [9.32, 8.074, 6.337], [2.61, 7.685, 8.422], [4.846, 8.746, 6.094], [6.202, 2.205, 7.353], [6.778, 5.261, 6.554], [8.9, 8.848, 13.114], [9.443, 6.507, 6.709], [10.469, 1.454, 9.712], [6.933, 0.644, 12.518], [1.699, 2.822, 7.544], [9.465, 6.393, 8.34], [7.808, 2.2, 5.302], [10.485, 6.81, 14.582], [5.791, 6.886, 10.882], [3.26, 8.761, 5.87], [10.123, 4.111, 10.104], [5.09, 1.649, 5.037], [9.194, 1.832, 6.079], [2.787, 1.484, 9.531], [2.748, 8.891, 11.048], [9.324, 9.931, 8.232], [9.026, 6.247, 14.892], [3.969, 6.852, 8.736], [2.619, 8.9, 7.348], [6.53, 4.688, 8.054], [1.399, 2.488, 11.542], [5.052, 3.205, 11.47], [3.077, 2.262, 8.181], [6.088, 8.315, 7.0], [6.265, 6.781, 6.51], [9.595, 5.689, 9.919], [0.06, 6.688, 10.657], [3.602, 1.123, 5.523], [4.072, 1.832, 11.713], [8.343, 5.433, 6.21], [1.749, 6.509, 7.71], [9.291, 10.112, 12.143], [1.24, 6.012, 13.952], [5.746, 3.326, 8.431], [9.163, 0.917, 8.926], [5.042, 7.687, 9.724], [5.972, 8.356, 8.632], [3.092, 10.142, 5.02], [4.138, 3.494, 8.281], [4.596, 2.94, 14.578], [0.293, 7.922, 19.956], [0.342, 9.674, 21.911], [8.905, 7.744, 17.45], [1.707, 9.672, 20.436], [4.476, 9.578, 17.414], [7.448, 2.932, 14.778], [6.956, 2.665, 20.455], [0.319, 8.068, 17.839], [5.545, 0.92, 19.966], [7.986, 3.025, 16.677], [3.999, 6.537, 17.24], [9.548, 4.416, 21.547], [2.948, 8.383, 15.215], [8.4, 9.67, 21.977], [0.558, 4.315, 17.724], [9.822, 2.343, 17.048], [8.068, 4.415, 20.168], [6.535, 4.748, 16.18], [6.956, 6.166, 20.454], [3.143, 9.67, 21.971], [8.402, 6.169, 21.976], [1.707, 2.671, 20.434], [6.87, 9.643, 18.303], [5.358, 7.792, 17.854], [4.671, 0.07, 14.196], [0.698, 7.343, 15.969], [6.959, 9.667, 20.45], [1.556, 9.619, 18.31], [4.23, 1.521, 16.799], [5.586, 2.665, 21.927], [5.541, 4.415, 19.968], [1.706, 6.172, 20.436], [2.822, 7.922, 20.152], [9.074, 4.724, 17.242], [8.071, 7.917, 20.163], [9.546, 7.918, 21.546], [5.837, 4.515, 14.262], [6.712, 6.266, 18.355], [5.542, 7.911, 19.968], [8.401, 2.665, 21.98], [9.548, 0.919, 21.545], [5.587, 6.164, 21.927], [3.478, 10.228, 15.775], [0.291, 4.421, 19.955], [5.659, 0.845, 17.86], [9.796, 10.007, 17.118], [4.1, 5.62, 14.371], [0.343, 2.671, 21.912], [6.044, 1.555, 14.192], [6.96, 0.809, 16.182], [4.289, 4.419, 21.549], [5.586, 9.668, 21.918], [2.762, 6.346, 15.667], [1.156, 6.214, 18.314], [2.825, 0.92, 20.15], [6.764, 2.605, 18.23], [4.29, 7.918, 21.549], [6.723, 5.769, 12.985], [6.596, 7.878, 16.232], [0.689, 0.91, 17.601], [2.82, 4.424, 20.153], [0.342, 6.169, 21.913], [7.979, 9.47, 16.494], [0.296, 0.925, 19.955], [4.291, 0.918, 21.547], [2.635, 7.789, 12.166], [1.588, 2.666, 18.325], [8.073, 0.918, 20.16], [7.862, 6.252, 16.585], [3.144, 2.671, 21.963], [3.144, 6.172, 21.968], [4.121, 4.458, 11.785], [5.584, 4.678, 18.065], [1.846, 8.49, 13.703], [1.895, 4.536, 16.278], [1.794, 0.783, 15.97], [3.012, 2.802, 16.204], [10.439, 8.229, 9.644], [4.07, 6.271, 12.422], [1.115, 6.625, 12.126], [5.17, 10.25, 12.252], [3.135, 4.074, 13.446], [8.278, 9.318, 14.512]]}, "structure_after_r2SCAN": {"cell_angstrom": [10.5, 10.5, 27.0], "elements": "O Si Si O O Si Si O O Si O O O O O O Si Si O O O O O Si O O O O O Si O O Si Si Si O O O O O Si O Si O O Si O Si O O O O O O Si Si Si O Si O Si O O O O O Si Si Si O O O O O O O Hf O O Hf Hf O Hf O Hf O O Hf O O O Hf O O Hf O Hf O O Hf O O O O Hf O O O Hf Hf O O O Hf O Hf O Hf O O O Hf O Hf O Hf O O O Hf O O Hf O O Hf O Hf O O O Hf O O O Li Li O O Li Li Li Li Li Li O", "tags": "011101101001001000001100111100000101100011010011010001100011010011011000122121121211212112122221111211222212211222212111211221121211122122112122111111111111", "positions_angstrom": [[3.617, 1.126, 7.154], [10.448, 2.635, 10.803], [8.388, 0.803, 11.678], [8.023, 0.776, 10.054], [2.63, 7.328, 5.327], [7.278, 6.499, 11.597], [2.634, 1.444, 11.108], [6.095, 4.151, 5.564], [8.058, 7.875, 11.983], [1.507, 3.139, 5.95], [9.418, 0.23, 5.781], [1.943, 8.43, 9.712], [2.141, 4.634, 5.711], [0.182, 6.115, 5.773], [5.885, 2.998, 10.004], [10.441, 2.784, 5.617], [6.279, 2.517, 5.754], [1.749, 6.162, 6.103], [7.219, 9.412, 6.632], [8.988, 1.961, 7.704], [2.342, 10.384, 11.533], [9.275, 2.186, 11.846], [2.459, 2.173, 5.053], [8.832, 9.543, 6.733], [6.211, 3.018, 12.56], [4.364, 8.965, 10.482], [8.134, 5.662, 10.516], [10.522, 7.913, 13.218], [9.32, 8.074, 6.337], [2.61, 7.685, 8.422], [4.846, 8.746, 6.094], [6.202, 2.205, 7.353], [6.778, 5.261, 6.554], [9.116, 8.728, 12.894], [9.443, 6.507, 6.709], [10.496, 1.429, 9.686], [7.077, 0.554, 12.563], [1.699, 2.822, 7.544], [9.465, 6.393, 8.34], [7.808, 2.2, 5.302], [10.689, 6.599, 14.288], [5.839, 6.88, 10.844], [3.26, 8.761, 5.87], [10.16, 4.064, 10.062], [5.09, 1.649, 5.037], [9.194, 1.832, 6.079], [2.788, 1.462, 9.514], [2.819, 8.909, 11.046], [9.324, 9.931, 8.232], [9.217, 6.079, 14.606], [3.969, 6.852, 8.736], [2.619, 8.9, 7.348], [6.53, 4.688, 8.054], [1.427, 2.477, 11.52], [5.066, 3.195, 11.434], [3.077, 2.262, 8.181], [6.088, 8.315, 7.0], [6.265, 6.781, 6.51], [9.639, 5.642, 9.879], [0.116, 6.634, 10.604], [3.602, 1.123, 5.523], [4.076, 1.862, 11.68], [8.343, 5.433, 6.21], [1.749, 6.509, 7.71], [9.431, 10.032, 11.948], [1.412, 5.767, 13.664], [5.746, 3.326, 8.431], [9.17, 0.914, 8.924], [5.051, 7.676, 9.714], [5.972, 8.356, 8.632], [3.092, 10.142, 5.02], [4.138, 3.494, 8.281], [4.551, 2.992, 14.385], [0.593, 7.838, 19.697], [0.642, 9.589, 21.652], [9.19, 7.625, 17.205], [2.008, 9.587, 20.177], [4.722, 9.538, 17.307], [7.461, 2.832, 14.636], [7.256, 2.58, 20.195], [0.597, 7.975, 17.566], [5.845, 0.835, 19.707], [8.228, 2.928, 16.445], [4.324, 6.364, 17.132], [9.848, 4.331, 21.287], [3.117, 8.254, 15.202], [8.7, 9.585, 21.717], [0.793, 4.189, 17.48], [10.097, 2.258, 16.824], [8.368, 4.33, 19.908], [6.729, 4.693, 16.009], [7.256, 6.081, 20.195], [3.443, 9.585, 21.711], [8.702, 6.085, 21.717], [2.007, 2.586, 20.174], [7.174, 9.54, 18.061], [5.645, 7.723, 17.629], [4.813, -0.17, 13.966], [0.888, 7.171, 15.672], [7.26, 9.582, 20.19], [1.848, 9.527, 18.051], [4.852, 1.35, 16.183], [5.886, 2.581, 21.667], [5.841, 4.33, 19.709], [2.006, 6.087, 20.176], [3.122, 7.838, 19.893], [9.324, 4.63, 16.986], [8.371, 7.832, 19.903], [9.846, 7.833, 21.287], [5.918, 4.461, 14.13], [7.003, 6.216, 18.116], [5.842, 7.826, 19.708], [8.701, 2.58, 21.72], [9.849, 0.834, 21.286], [5.887, 6.079, 21.668], [3.727, 10.076, 15.624], [0.591, 4.336, 19.695], [6.034, 0.714, 17.603], [10.145, 9.877, 16.825], [4.249, 5.658, 14.289], [0.644, 2.586, 21.652], [5.973, 1.509, 14.175], [7.385, 0.694, 16.018], [4.59, 4.334, 21.289], [5.886, 9.583, 21.658], [2.96, 6.225, 15.665], [1.505, 6.13, 17.99], [3.125, 0.835, 19.891], [7.066, 2.494, 18.004], [4.59, 7.834, 21.289], [6.813, 5.764, 12.914], [6.853, 7.809, 16.0], [0.957, 0.832, 17.395], [3.121, 4.339, 19.893], [0.642, 6.085, 21.653], [8.307, 9.358, 16.257], [0.596, 0.84, 19.695], [4.591, 0.833, 21.287], [2.778, 7.773, 12.136], [1.882, 2.577, 18.081], [8.373, 0.833, 19.9], [8.103, 6.152, 16.329], [3.444, 2.586, 21.704], [3.444, 6.088, 21.708], [4.197, 4.499, 11.717], [5.71, 4.774, 17.803], [1.987, 8.372, 13.694], [2.1, 4.378, 16.019], [2.164, 0.785, 15.824], [3.268, 2.618, 15.826], [10.441, 8.263, 9.758], [4.222, 6.292, 12.404], [1.355, 6.501, 11.913], [5.592, 9.863, 12.298], [3.044, 4.247, 13.373], [8.557, 9.171, 14.312]]}, "run_times": ["melt and quench of 2 cells with the learned potential PET-MAD, 64 runs (156 atoms): 1,979 to 5,468 s each on 4 vCPUs (AMD EPYC, Intel Xeon).", "r²SCAN relaxation, 126 runs (156 atoms): 79 to 797 s each on 16 vCPUs (AMD EPYC, Intel Xeon).", "HSE06 single point, 4 runs (156 atoms): 360 to 636 s each on 16 vCPUs (AMD EPYC, Intel Xeon)."]}